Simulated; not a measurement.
{"formula": "MnF2", "space_group": "P4_2/mnm", "property": "relaxed structure and ground state", "method": {"name": "PBEsol", "program": "VASP 6.6.1", "in_general": "The crystal is relaxed with density functional theory in VASP, a plane-wave PAW code, using PBEsol, a GGA functional, with spin. DFT starts from a learned potential's guess (PET-MAD or PET-OMat) where that lies near the starting structure, and from the starting structure too where the guess goes far. A few collinear magnetic orders are tried wherever a moment survives, and the relaxation keeps the starting symmetry unless such an order lowers it. All this is at 0 K, for perfectly ordered crystals, without zero-point energy, spin–orbit coupling, a Hubbard U or long-range dispersion forces. VASP gives the energies, forces and stresses, and our own optimiser moves the atoms and the cell, with the stress corrected for the finite cutoff."}, "values": {"volume_Å3_per_atom": 12.88, "density_g_per_cm3": 3.99, "formation_energy_eV_per_atom": -2.219, "band_gap_eV": 2.02, "least_direct_gap_eV": 2.09, "magnetic_order": "antiferromagnetic", "net_spin_moment_μB_per_formula_unit": 0.0, "largest_atomic_spin_moment_μB": 4.11}, "structure": {"cell": {"a": 4.857, "c": 3.275}, "sites": [["Mn", "2a", 0, 0, 0], ["F", "4f", 0.3035, 0.3035, 0]], "relaxed_in": "PBEsol", "starting_structure": "a measured one from the Crystallography Open Database", "before_relaxation": {"space_group": "P4_2/mnm", "cell": {"a": 4.874, "c": 3.311}, "sites": [["Mn", "2a", 0, 0, 0], ["F", "4f", 0.3053, 0.3053, 0]]}}, "measured": ["Measured at an unlisted temperature: a = 4.874 Å and c = 3.311 Å (Baur and Khan, Acta Crystallographica B, 1971; COD 9007535). The relaxed volume is 1.8% smaller. In the measured cell, the relaxed fractional coordinates put every atom within 0.02 Å of its measured place."], "notes_on_the_results": {"notes": ["Relaxed MnF₂: space group P4_2/mnm, 6 atoms in the primitive cell, 12.88 Å³ per atom, 3.99 g/cm³", "Neighbours: Mn has 6 F (2 at 2.08 and 4 at 2.12 Å) [MnF₆ octahedron, angles 79 to 101°]. F has 3 Mn (1 at 2.08 and 2 at 2.12 Å). The shortest Mn–Mn distance is 3.28 Å.", "Formation energy: −2.219 eV per atom, from α-Mn (space group I-43m, taken as ferrimagnetic, unlike the real metal) and F₂ molecules.", "Magnetism: antiferromagnetic, with no net moment. Spins are parallel out to 3.28 Å, and opposed in all of the Mn–Mn pairs at 3.80 Å and in none at 4.86 Å. The spins form alternating (100) layers, 2.4 Å apart. The moments within atomic spheres, whose radii are about 0.4 of each atom's shortest bond and so grow with it, are Mn ±4.11, F ±0.03 μB.", "This is the lowest state found from nine collinear starts. On the structure relaxed from parallel spins, rougher runs with fewer k-points give the states these energies in meV per Mn, by the share of Mn–Mn pairs that are opposed: this order (none at 3.30 Å, all at 3.82 Å and none at 4.87 Å), −61; half at 3.30 Å, 3/4 at 3.82 Å and none at 4.87 Å, −49; all at 3.30 Å, half at 3.82 Å and all at 4.87 Å, −38; all at 3.30 Å, half at 3.82 Å and half at 4.87 Å, −37; parallel, 0. With each relaxed and with the full k-points, this state lies 64 meV per Mn below parallel spins. The list leaves out further states, from −37 up.", "Band gap (PBEsol): 2.02 eV, indirect, from X to Γ. The least direct gap is 2.09 eV, at Γ."]}, "run_times": {"this_calculation": ["VASP, PBEsol single point, 12 runs (spin-polarised): from 17 s (6 atoms, 54 k-points, light settings) to 69 s (12 atoms, 64 k-points, light settings) on 16 vCPUs (AMD EPYC), summing to 7.8 min.", "VASP, PBEsol single point, 2 runs (24 atoms, 32 k-points, spin-polarised, light settings): 2.0 to 3.2 min each on 32 vCPUs (AMD EPYC).", "The learned potential PET-OMat, finite-difference Hessian to precondition DFT's relaxation, 2 runs (6 atoms): 6 to 10 s each on 4 vCPUs.", "VASP, PBEsol relaxation, 2 runs (6 atoms, spin-polarised, 3 steps): 43 s (54 k-points) and 64 s (175 k-points) on 16 vCPUs.", "VASP, PBEsol single point with band energies (6 atoms, 250 k-points, bands at 171 k-points, spin-polarised): 1.9 min on 16 vCPUs (AMD EPYC).", "Together these used 5.9 vCPU-hours."]}}